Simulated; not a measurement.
{"formula": "Cs2Cu2HgCl6", "space_group": "C2/m", "property": "relaxed structure and formation energy", "method": {"name": "r²SCAN+rVV10", "program": "dft"}, "notes": ["A learned potential took the relaxation's first steps, and DFT finished it. No distortion of lower symmetry was looked for, except any that an order of spins or orbitals brings, so the crystal may be unstable against one.", "The values with spin–orbit coupling rest on a further run, with no atom moved. All the others leave it out.", "The hull is built from a list of measured and predicted phases of these elements, in the same method. Most of those were relaxed by a learned potential and then loosely by DFT, which in a few left the potential's cell as it was.", "In our tests the cohesive energies of 22 transition metals missed by 0.4 eV per atom on average, and a compound carries its elements' errors in proportion.", "A label such as Cl1 counts that element's sites, in the structure's order.", "The formation energy is relative to bcc Cs, fcc Cu, solid Hg and Cl₂ molecules.", "Our list of phases has no other structure of this formula, so none was compared.", "r²SCAN binds monovalent Cu in halides too weakly against divalent Cu and the metal, by 0.3 to 0.5 eV for each Cu atom in our tests against measurement. So it makes the real CuCl, CuBr and CuI unstable, and halides with less Cu too stable.", "r²SCAN+rVV10 puts Cu's and Ag's filled d levels too high, so such a compound's gap is typically 1 to 2 eV too narrow, and can close."], "caution": "Some of these results are doubtful; see the notes after them.", "structure": {"cell": {"a": 12.932, "b": 7.378, "c": 7.439, "beta": 121.05}, "sites": [["Cs", "4i", 0.237, 0, 0.7208], ["Cu", "4i", 0.4365, 0, 0.2978], ["Hg", "2a", 0, 0, 0], ["Cl", "4i", 0.2472, 0, 0.2232], ["Cl", "8j", 0.0217, 0.2463, 0.2785]], "relaxed_in": "r²SCAN+rVV10", "before_relaxation": {"source": "a calculated one from the Alexandria database", "space_group": "C2/m", "cell": {"a": 13.12, "b": 7.514, "c": 7.742, "beta": 119.86}, "sites": [["Cs", "4i", 0.2296, 0, 0.7102], ["Cu", "4i", 0.4398, 0, 0.2915], ["Hg", "2a", 0, 0, 0], ["Cl", "4i", 0.2485, 0, 0.2004], ["Cl", "8j", 0.026, 0.2475, 0.2798]]}}, "values": {"formation_energy_eV_per_atom": -1.336, "energy_above_hull_meV_per_atom": 32, "cohesive_energy_eV_per_atom": 3.01, "band_gap_eV": 0.26, "gap_is_direct": true, "least_direct_gap_eV": 0.26, "density_g_per_cm3": 4.4, "volume_Å3_per_atom": 27.64, "magnetic_order": "none", "formation_energy_with_spin_orbit_eV_per_atom": -1.332, "band_gap_with_spin_orbit_eV": 0.25, "least_direct_gap_with_spin_orbit_eV": 0.25, "dimensions_of_bonding": 3, "is_polar": false, "nearest_neighbours_Å": {"Cu–Cl": 2.21, "Hg–Cl": 2.66, "Cs–Cl": 3.53}, "neighbours": {"Cs": "10 Cl at 3.53 to 3.81 Å and 1 Cu at 3.70 Å [2 more Cl at 4.30 Å]", "Cu": "3 Cl at 2.21 Å and 1 Cu at 2.58 Å [CuCl₃ trigonal plane]", "Hg": "6 Cl (4 at 2.66 and 2 at 2.74 Å) [HgCl₆ octahedron, angles 85 to 95°]", "Cl1": "1 Cu at 2.21 Å, 1 Hg at 2.74 Å (Cu–Cl–Hg 161°) and 4 Cs (1 at 3.67, 2 at 3.71 and 1 at 3.77 Å)", "Cl2": "1 Cu at 2.21 Å, 1 Hg at 2.66 Å (Cu–Cl–Hg 141°) and 3 Cs (1 at 3.53, 1 at 3.64 and 1 at 3.81 Å)"}, "lowest_mixture_of_other_formulas": [{"formula": "Cs2CuHgCl6", "space_group": "I4/mmm", "share_of_atoms": 0.909, "formation_energy_eV_per_atom": -1.504, "structure_is_from": "Alexandria"}, {"formula": "Cu", "share_of_atoms": 0.091}], "energy_above_that_mixture_meV_per_atom": 32}, "notes_on_the_results": {"notes": ["With a gap as narrow as this crystal's, r²SCAN+rVV10 can put the wrong valley lowest, as it does in Ge.", "Through its 3 Cl, Cu shares corners with 3 Hg. Through its 6 Cl, Hg shares corners with 6 Cu. That count leaves out Cs.", "No lower state came from starting with parallel or opposed spins.", "The band gap is direct, at Γ.", "Spin–orbit coupling changes the gap by at most a third, and on average narrows the direct gaps by under a third of the least one, so the bands are taken not to be inverted by it."], "on_the_method": {"known_error": "On compounds with a large volume per atom in our tests, it missed measured formation enthalpies by 0.06 eV per atom and volumes by 1.7% on average. Its competing phases and elements may have used any of our builds. Put on one zero, their energies agreed within 0.13 meV per atom in nine of ten, but about one magnetic run in fifty ended in another state."}}, "run_times": {"relaxation_and_ground_state": ["The learned potential PET-MAD, first guess at the structure, which DFT may not use (11 atoms): 13 s on 4 vCPUs (AMD EPYC).", "r²SCAN+rVV10 single point, 5 runs (11 atoms): from 19 s (3×3×3 k-mesh, spin-polarised) to 42 s (48 k-points, spin-polarised, light settings) on 4 vCPUs (Intel Xeon), summing to 2.1 min.", "r²SCAN+rVV10 single point, 2 runs (11 atoms): 11 s (5×5×5 k-mesh) and 14 s (6×6×6 k-mesh) on 16 vCPUs (Intel Xeon).", "r²SCAN+rVV10 relaxation (11 atoms, 60 k-points, 6 steps): 6 s on 16 vCPUs (AMD EPYC).", "r²SCAN+rVV10 single point with band energies (11 atoms, 72 k-points, bands at 114 k-points): 7 s on 16 vCPUs (AMD EPYC).", "r²SCAN+rVV10 single point with band energies (11 atoms, 72 k-points, bands at 5 k-points): 24 s on 4 vCPUs (Intel Xeon).", "r²SCAN+rVV10+SOC single point with band energies, 2 runs (11 atoms, 48 k-points): 20 s (with a search for the band edges over many further k-points) and 23 s (bands at 11 k-points) on 16 vCPUs (Intel Xeon).", "Together these used 33 vCPU-minutes."]}}